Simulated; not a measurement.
{"material": "HfO2 with Ca on 3.12% of the cation sites and compensating vacancies on 1.56% of the O sites, stress-free", "wanted": "its permittivity, stiffness and piezoelectric constants", "series": ["Fluorite oxides with 1 Ca on cation sites and 1 anion vacancy, in a cell of 32 formula units, stress-free: the host changes", "HfO2 with 1 X on cation sites and 1 anion vacancy, in a cell of 32 formula units, stress-free: the element X changes", "HfO2 with n Ca on cation sites and n anion vacancies, in a cell of 32 formula units, stress-free: the number n changes"], "method": "Plane-wave PAW DFT in our DFT code, at 0 K, in a neutral periodic cell of 32 formula units, Hf31CaO63, with a smooth cutoff centred at 570 eV (510 in HSE06). Structures were searched with the learned potential PET-MAD, and relaxed on the forces of r²SCAN+rVV10. The cations are in one fixed quasi-random arrangement. Vacancies and guest anions are on the lowest sites that a search of each stress-free phase found. The search for the tetragonal phase leans against forms in which Hf and Zr lose their eighth bond, so such a form can lie lower. The cell's edges are relaxed and its angles held, but for the monoclinic one. Values in r²SCAN, PBEsol, LDA and HSE06 are each relaxed again in that functional, on its own lattice. Gaps are between the last filled and the first empty level on four k-points that include Γ, after a search for lower electronic states. Optical permittivities and Born charges are by perturbation theory, on k-points that our DFT code refines. The ions' harmonic response, the stiffness and the Berry phases are by finite differences on the k-point (¼, ¼, ¼), and in HSE06 on those four points.", "definitions": "Permittivities are relative and at fixed strain, stiffnesses are at fixed field, and piezoelectric constants are the proper ones. All are those of one domain, with no part from moving walls, hopping defects or a change of phase. Axes 1, 2 and 3 are x, y and z, which lie along or near each cell's a, b and c. In the polar phase a is the long axis, and c points along the polarisation as counted from the fluorite structure. The tetragonal phase has a cell like the fluorite's, and its fourfold axis is that of its largest shift, which is usually a. d33f is along c, with the plane across it clamped. A mean is a third of the trace. The effective polar frequency is that at which one vibration with all the Born charges' strength would give the ions' part of the permittivity. The shifts are means along axis 3, for a field or a strain along it, and linearity is tested only there. Coordinations are Hoppe's effective ones.", "known_errors": ["Mean errors of r²SCAN+rVV10 against measurements at room temperature, with marks that were set beforehand: monoclinic and polar fluorites' static permittivity, 17% on 4 values (mark 25%); bulk yttria-stabilised zirconia's static permittivity, 21% on 4 values (mark 20%) and 44% on 1 change with doping, which misses; doped tetragonal and cubic films' static permittivity, 41% on 6 values (mark 25%), which misses; yttria-stabilised zirconia's optical permittivity, 9% on 1 value (mark 10%).", "For HfO2 and its alloys alone, the sizes were off by these amounts: static permittivity −31 to +145% (8 values).", "For ZrO2 and its alloys alone, the sizes were off by these amounts: static permittivity −11 to +27% (6 values); optical permittivity +9% (1 value).", "Laboratories differ by up to about half on these permittivities. Stiffnesses, piezoelectric constants, strained films and uncompensated vacancies weren't checked against measurements.", "Against denser k-meshes, in one or two doped cells, the semilocal permittivities, stiffnesses and e33 moved by 0.2% at most, and the shears' e by under 2%, but the one k-point splits tetragonal HfO2's two equal principal values by up to 6%.", "In 16 polar cells VASP, along our DFT code's patterns of shifts, differed on average by 2.9% in the ions' part of ε33, 3.7% in e33 and 0.6% in C33.", "In 3 doped hafnias, the standard deviation between two or three quasi-random arrangements was 0 to 2% in the monoclinic phase's mean static permittivity, 1 to 5% in the polar one's, 18 to 39% in the tetragonal one's and 7 to 43% in e33.", "In 5 doped zirconias, the standard deviation between two or three quasi-random arrangements was 0 to 1% in the monoclinic phase's mean static permittivity, 1 to 10% in the polar one's, 2 to 7% in the tetragonal one's and 3 to 32% in e33."], "doubts": ["Some of these results are doubtful; see the notes after them."], "phases": {"polar orthorhombic (Pca2₁)": {"mean_static_permittivity": {"r²SCAN+rVV10": 20.8, "r²SCAN": 21.5, "PBEsol": 22.2, "LDA": 21.0, "HSE06": 20.8}, "static_permittivity_11_22_33": {"r²SCAN+rVV10": [18.7, 22.1, 21.8], "r²SCAN": [19.2, 23.0, 22.5], "PBEsol": [19.9, 23.9, 22.7], "LDA": [18.9, 22.7, 21.4], "HSE06": [18.4, 22.0, 21.9]}, "mean_optical_permittivity": {"r²SCAN+rVV10": 4.67, "r²SCAN": 4.65, "PBEsol": 5.07, "LDA": 5.09, "HSE06": 4.36}, "e33_C_per_m2": {"r²SCAN+rVV10": -1.3, "r²SCAN": -1.17, "PBEsol": -1.22, "LDA": -1.36, "HSE06": -1.17}, "e31_C_per_m2": {"r²SCAN+rVV10": -1.36, "r²SCAN": -1.62, "PBEsol": -1.33, "LDA": -1.05, "HSE06": -1.64}, "e32_C_per_m2": {"r²SCAN+rVV10": -1.44, "r²SCAN": -1.44, "PBEsol": -1.38, "LDA": -1.35, "HSE06": -1.38}, "e15_C_per_m2": {"r²SCAN+rVV10": -0.2, "r²SCAN": -0.26, "PBEsol": -0.2, "LDA": -0.13, "HSE06": -0.28}, "e24_C_per_m2": {"r²SCAN+rVV10": 0.58, "r²SCAN": 0.57, "PBEsol": 0.62, "LDA": 0.66, "HSE06": 0.49}, "d33_pm_per_V": {"r²SCAN+rVV10": -1.9, "r²SCAN": -1.4, "PBEsol": -1.8, "LDA": -2.4, "HSE06": -1.4}, "d31_pm_per_V": {"r²SCAN+rVV10": -2.0, "r²SCAN": -3.2, "PBEsol": -2.1, "LDA": -0.9, "HSE06": -3.4}, "d32_pm_per_V": {"r²SCAN+rVV10": -2.2, "r²SCAN": -2.0, "PBEsol": -2.2, "LDA": -2.2, "HSE06": -1.8}, "d15_pm_per_V": {"r²SCAN+rVV10": -2.2, "r²SCAN": -3.1, "PBEsol": -2.4, "LDA": -1.4, "HSE06": -3.3}, "d24_pm_per_V": {"r²SCAN+rVV10": 6.2, "r²SCAN": 6.2, "PBEsol": 7.2, "LDA": 7.2, "HSE06": 5.2}, "d33f_pm_per_V": {"r²SCAN+rVV10": -3.27, "r²SCAN": -2.94, "PBEsol": -3.22, "LDA": -3.44, "HSE06": -2.9}, "C11_C22_C33_GPa": {"r²SCAN+rVV10": [395, 400, 397], "r²SCAN": [373, 399, 398], "PBEsol": [376, 382, 380], "LDA": [412, 401, 395], "HSE06": [366, 405, 404]}, "C23_C13_C12_GPa": {"r²SCAN+rVV10": [131, 120, 154], "r²SCAN": [130, 111, 144], "PBEsol": [128, 118, 149], "LDA": [137, 135, 168], "HSE06": [130, 107, 141]}, "C44_C55_C66_GPa": {"r²SCAN+rVV10": [93, 90, 128], "r²SCAN": [92, 85, 124], "PBEsol": [86, 84, 121], "LDA": [91, 93, 130], "HSE06": [93, 83, 123]}, "Hill_bulk_and_shear_moduli_GPa": {"r²SCAN+rVV10": [222, 113], "r²SCAN": [215, 110], "PBEsol": [214, 106], "LDA": [232, 112], "HSE06": [214, 111]}, "gap_eV": {"r²SCAN+rVV10": 4.05, "r²SCAN": 4.13, "PBEsol": 3.65, "LDA": 3.59, "HSE06": 5.27}, "lattice_constants_A": {"r²SCAN+rVV10": [5.235, 5.021, 5.063], "r²SCAN": [5.251, 5.034, 5.079], "PBEsol": [5.232, 5.021, 5.061], "LDA": [5.185, 4.981, 5.017], "HSE06": [5.249, 5.038, 5.081]}, "what_explains_them_in_r²SCAN+rVV10": {"volume_per_cation_site_A3": 33.27, "density_g_per_cm3": 10.264, "by_element": {"Ca": {"coordination": 5.9, "bond_A": 2.293, "bader_charge_e": 1.58, "mean_born_charge_e": 2.55, "shift_against_O_pm_per_MV_per_cm": 0.8, "shift_against_O_pm_per_percent_of_strain": -1.89}, "Hf": {"coordination": 6.7, "bond_A": 2.128, "bader_charge_e": 2.73, "mean_born_charge_e": 5.17, "shift_against_O_pm_per_MV_per_cm": 0.71, "shift_against_O_pm_per_percent_of_strain": -0.97}, "O": {"coordination": 3.4, "bond_A": 2.13, "bader_charge_e": -1.37, "mean_born_charge_e": -2.58}}, "largest_shear_stress_that_the_held_shape_leaves_GPa": 0.2, "anions'_mean_polar_shift_A": 0.277, "vacancies'_and_guest_anions'_sites": [{"what": "anion vacancy", "bonded_sites": ["Ca", "Hf", "Hf"], "nearest_dopant_A": 2.0}], "effective_polar_frequency_per_cm": 308, "ions'_part_of_the_permittivity_33": {"linear": 17.2, "between fields of ±1 MV/cm": 17.2}, "with_the_ions_clamped": {"e33_C_per_m2": 0.58, "C33_GPa": 444}, "ions'_part_of_e33_C_per_m2": {"linear": -1.88, "between strains of ±0.5%": -1.88}}}, "tetragonal (P4₂/nmc)": {"mean_static_permittivity": {"r²SCAN+rVV10": 61.4, "r²SCAN": 34.6, "PBEsol": 66.7, "LDA": 58.1, "HSE06": 32.0}, "static_permittivity's_principal_values": {"r²SCAN+rVV10": [19.4, 68.1, 96.9], "r²SCAN": [19.3, 36.3, 48.3], "PBEsol": [20.7, 74.0, 105.3], "LDA": [20.0, 66.6, 87.9], "HSE06": [19.1, 33.9, 42.9]}, "mean_optical_permittivity": {"r²SCAN+rVV10": 4.7, "r²SCAN": 4.65, "PBEsol": 5.11, "LDA": 5.16, "HSE06": 4.36}, "Hill_bulk_and_shear_moduli_GPa": {"r²SCAN+rVV10": [188, 58]}, "gap_eV": {"r²SCAN+rVV10": 4.71, "r²SCAN": 4.74, "PBEsol": 4.23, "LDA": 4.16, "HSE06": 5.85}, "lattice_constants_A": {"r²SCAN+rVV10": [5.167, 5.061, 5.061], "r²SCAN": [5.19, 5.074, 5.074], "PBEsol": [5.159, 5.059, 5.06], "LDA": [5.094, 5.014, 5.014], "HSE06": [5.198, 5.088, 5.073]}, "share_of_Hf_and_Zr_with_eight_bonds_of_those_that_vacancies_allow": {"r²SCAN+rVV10": 0.92, "r²SCAN": 0.48, "PBEsol": 0.92, "LDA": 1.0, "HSE06": 0.44}, "what_explains_them_in_r²SCAN+rVV10": {"volume_per_cation_site_A3": 33.08, "density_g_per_cm3": 10.323, "by_element": {"Ca": {"coordination": 6.6, "bond_A": 2.326, "bader_charge_e": 1.59, "mean_born_charge_e": 2.54, "shift_against_O_pm_per_MV_per_cm": 17.59}, "Hf": {"coordination": 6.6, "bond_A": 2.134, "bader_charge_e": 2.74, "mean_born_charge_e": 5.24, "shift_against_O_pm_per_MV_per_cm": 14.99}, "O": {"coordination": 3.3, "bond_A": 2.137, "bader_charge_e": -1.37, "mean_born_charge_e": -2.62}}, "anions'_mean_tetragonal_shift_along_a_b_c_A": [0.26, 0.01, 0.01], "vacancies'_and_guest_anions'_sites": [{"what": "anion vacancy", "bonded_sites": ["Ca", "Hf", "Hf", "Hf"], "nearest_dopant_A": 2.1}], "effective_polar_frequency_per_cm": 165, "ions'_part_of_the_permittivity_33": {"linear": 77.6, "between fields of ±1 MV/cm": 350.5}}}, "monoclinic (P2₁/c)": {"mean_static_permittivity": {"r²SCAN+rVV10": 17.1, "r²SCAN": 17.5, "PBEsol": 18.0, "LDA": 17.2, "HSE06": 16.8}, "static_permittivity's_principal_values": {"r²SCAN+rVV10": [14.2, 17.9, 19.2], "r²SCAN": [14.6, 18.3, 19.6], "PBEsol": [15.0, 18.8, 20.3], "LDA": [14.2, 18.0, 19.5], "HSE06": [14.4, 17.5, 18.7]}, "mean_optical_permittivity": {"r²SCAN+rVV10": 4.52, "r²SCAN": 4.49, "PBEsol": 4.88, "LDA": 4.91, "HSE06": 4.21}, "Hill_bulk_and_shear_moduli_GPa": {"r²SCAN+rVV10": [194, 99]}, "gap_eV": {"r²SCAN+rVV10": 4.25, "r²SCAN": 4.34, "PBEsol": 3.83, "LDA": 3.75, "HSE06": 5.48}, "lattice_constants_A": {"r²SCAN+rVV10": [5.275, 5.103, 5.186], "r²SCAN": [5.304, 5.126, 5.186], "PBEsol": [5.283, 5.109, 5.18], "LDA": [5.228, 5.06, 5.145], "HSE06": [5.31, 5.137, 5.18]}, "what_explains_them_in_r²SCAN+rVV10": {"angles_deg": [90.0, 90.0, 99.3], "volume_per_cation_site_A3": 34.44, "density_g_per_cm3": 9.917, "by_element": {"Ca": {"coordination": 5.9, "bond_A": 2.264, "bader_charge_e": 1.57, "mean_born_charge_e": 2.54, "shift_against_O_pm_per_MV_per_cm": 0.47}, "Hf": {"coordination": 6.6, "bond_A": 2.123, "bader_charge_e": 2.72, "mean_born_charge_e": 5.11, "shift_against_O_pm_per_MV_per_cm": 0.5}, "O": {"coordination": 3.4, "bond_A": 2.127, "bader_charge_e": -1.36, "mean_born_charge_e": -2.55}}, "vacancies'_and_guest_anions'_sites": [{"what": "anion vacancy", "bonded_sites": ["Ca", "Hf", "Hf"], "nearest_dopant_A": 2.1}], "effective_polar_frequency_per_cm": 343, "ions'_part_of_the_permittivity_33": {"linear": 13.3, "between fields of ±1 MV/cm": 13.3}}}}, "changes": {"from": "HfO2, stress-free", "the polar phase's mean static permittivity": {"r²SCAN+rVV10": -0.1, "r²SCAN": -0.1, "PBEsol": -0.1, "LDA": -0.1, "HSE06": 0.0, "methods_agree_on_the_sign": "too close to tell"}, "the polar phase's e33, in C/m²": {"r²SCAN+rVV10": 0.1, "r²SCAN": 0.1, "PBEsol": 0.12, "LDA": 0.11, "HSE06": 0.13, "methods_agree_on_the_sign": "yes"}, "the polar phase's d33 with its plane clamped, in pm/V": {"r²SCAN+rVV10": 0.15, "r²SCAN": 0.16, "PBEsol": 0.2, "LDA": 0.2, "HSE06": 0.21, "methods_agree_on_the_sign": "yes"}, "the tetragonal phase's mean static permittivity": {"r²SCAN+rVV10": -18.2, "r²SCAN": -87.5, "PBEsol": -18.7, "LDA": 1.9, "HSE06": -49.3, "methods_agree_on_the_sign": "no"}, "the monoclinic phase's mean static permittivity": {"r²SCAN+rVV10": -0.2, "r²SCAN": -0.1, "PBEsol": -0.2, "LDA": -0.3, "HSE06": -0.2, "methods_agree_on_the_sign": "too close to tell"}}, "r²SCAN+rVV10_structure_of_the_polar_phase": {"cell_A": [[10.47, 0.0, 0.0], [0.0, 10.042, 0.0], [0.0, 0.0, 10.126]], "fractional_positions": {"Ca": "0.9880 0.9924 0.9949", "Hf": "0.9822 0.9906 0.5018; 0.0146 0.7594 0.7526; 0.0146 0.7592 0.2492; 0.9834 0.4871 0.9974; 0.9814 0.4954 0.5037; 0.0149 0.2587 0.7465; 0.0097 0.2673 0.2681; 0.7674 0.9895 0.7495; 0.7682 0.9904 0.2480; 0.7365 0.7607 0.0015; 0.7331 0.7601 0.5001; 0.7652 0.4902 0.7513; 0.7655 0.4933 0.2483; 0.7324 0.2553 0.0005; 0.7301 0.2565 0.4999; 0.4826 0.9889 0.0008; 0.4817 0.9895 0.5008; 0.5173 0.7584 0.7504; 0.5161 0.7598 0.2510; 0.4887 0.4949 0.9986; 0.4830 0.4916 0.4982; 0.5175 0.2575 0.7484; 0.5162 0.2573 0.2501; 0.2636 0.9863 0.7539; 0.2633 0.9885 0.2531; 0.2328 0.7574 0.0003; 0.2315 0.7585 0.5004; 0.2662 0.4938 0.7465; 0.2658 0.4914 0.2464; 0.2516 0.2630 0.9893; 0.2351 0.2574 0.4985", "O": "0.8640 0.8491 0.8703; 0.8817 0.8531 0.6239; 0.8672 0.8565 0.3772; 0.8740 0.8427 0.1306; 0.9343 0.5849 0.8191; 0.8145 0.5902 0.5708; 0.9322 0.5888 0.3214; 0.8147 0.5838 0.0652; 0.8673 0.3504 0.8762; 0.8812 0.3554 0.6252; 0.8646 0.3564 0.3784; 0.8887 0.3527 0.1279; 0.9288 0.0914 0.7972; 0.8115 0.0860 0.5610; 0.9365 0.0890 0.3159; 0.8162 0.0978 0.0781; 0.6157 0.8952 0.8766; 0.6310 0.8943 0.6251; 0.6156 0.8946 0.3757; 0.6306 0.8975 0.1253; 0.6820 0.6584 0.8192; 0.5645 0.6605 0.5676; 0.6828 0.6601 0.3191; 0.5666 0.6614 0.0713; 0.6171 0.3946 0.8736; 0.6320 0.3944 0.6245; 0.6154 0.3950 0.3741; 0.6356 0.3929 0.1246; 0.6798 0.1577 0.8207; 0.5639 0.1589 0.5703; 0.6818 0.1601 0.3196; 0.5602 0.1603 0.0687; 0.3693 0.8531 0.8767; 0.3806 0.8548 0.6272; 0.3664 0.8533 0.3768; 0.3835 0.8555 0.1260; 0.4337 0.5904 0.8188; 0.3159 0.5897 0.5682; 0.4314 0.5880 0.3160; 0.3147 0.5839 0.0665; 0.3717 0.3582 0.8691; 0.3836 0.3539 0.6214; 0.3643 0.3549 0.3707; 0.3887 0.3568 0.1210; 0.4255 0.0944 0.8255; 0.3137 0.0896 0.5727; 0.4308 0.0897 0.3213; 0.3013 0.0887 0.0717; 0.1254 0.8839 0.8708; 0.1301 0.8964 0.6247; 0.1156 0.8938 0.3771; 0.1378 0.8844 0.1311; 0.1815 0.6546 0.8208; 0.0660 0.6606 0.5719; 0.1837 0.6576 0.3219; 0.0697 0.6477 0.0759; 0.1212 0.3926 0.8757; 0.1340 0.3939 0.6243; 0.1158 0.3998 0.3764; 0.1324 0.3576 0.1230; 0.1724 0.1517 0.8350; 0.0646 0.1643 0.5636; 0.1786 0.1593 0.3172"}}, "notes_on_the_results": {"doubts": ["In r²SCAN and HSE06 the tetragonal cell has distorted with the cell's own period, and only 44 to 48% of the Hf and Zr that could have eight bonds keep them. That can halve its permittivity. The other methods are in a less distorted form.", "The tetragonal phase's ions don't respond linearly to fields of ±1 MV/cm in r²SCAN+rVV10, so its linear values may hold only for much smaller ones.", "The methods disagree widely on the tetragonal phase's mean static permittivity: from 32.0 to 66.7.", "The tetragonal phase's atoms moved further after its cell was relaxed, which leaves a stress of 1.3 GPa in r²SCAN."]}, "run_times": ["one phase's search with PET-MAD, and its r²SCAN+rVV10 relaxations in our DFT code, 6 runs (95 atoms): 601 to 2,834 s each on 4 vCPUs (AMD EPYC).", "r²SCAN+rVV10 relaxations and responses to fields and strains, for 3 phases, in our DFT code (95 atoms): 5,907 s on 8 vCPUs (AMD EPYC).", "the phases relaxed again in r²SCAN, in our DFT code, with steps from PET-MAD (95 atoms): 182 s on 4 vCPUs (AMD EPYC).", "r²SCAN relaxations and responses to fields and strains, for 3 phases, in our DFT code (95 atoms): 2,894 s on 8 vCPUs (AMD EPYC).", "the phases relaxed again in PBEsol, in our DFT code, with steps from PET-MAD (95 atoms): 135 s on 4 vCPUs (AMD EPYC).", "PBEsol relaxations and responses to fields and strains, for 3 phases, in our DFT code (95 atoms): 2,147 s on 8 vCPUs (AMD EPYC).", "the phases relaxed again in LDA, in our DFT code, with steps from PET-MAD (95 atoms): 252 s on 4 vCPUs (AMD EPYC).", "LDA relaxations and responses to fields and strains, for 3 phases, in our DFT code (95 atoms): 2,043 s on 8 vCPUs (AMD EPYC).", "HSE06 relaxations and responses to fields and strains, for 3 phases, in our DFT code (95 atoms): 463 s on one H200."]}